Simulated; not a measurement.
{"subject": "Diffusion of one Mg adatom on Ru(10-10)", "series": ["Adatoms on Ru(10-10), in which the adatom changes", "Mg adatoms on metals' hcp (10-10) faces, in which the substrate's metal changes"], "substrate": "The cell has Ru₆₄ and one adatom, in 10.76 × 8.49 Å at 90°, and is 23.3 Å high. It was cut from the hcp crystal (a = 2.691 Å in PBEsol, and r²SCAN+rVV10's c/a of 1.577), with close-packed rows along x, and its lowest 24 atoms are held. The clean slab was relaxed in each semilocal method, also from one random shake, which found nothing lower by over 0.02 eV. No other reconstruction was tried, whatever the real face does.", "method": {"PBEsol": "Plane-wave PAW in the DFT code, with a cutoff of 420 eV (the middle of a smooth one), 3 × 4 k-points shifted off Γ, Gaussian smearing of 0.15 eV extrapolated to zero, and a dipole correction. Sites and saddles were run without spin, unless a test of each found a lower magnetic state. Each site and saddle is converged to 0.03 eV/Å on DFT's own forces, and each saddle's DFT curvature along its path is negative or nearly zero, unless a doubt says otherwise. Forces had an SCF tolerance of 1e-6 eV an atom, which is looser than the default. Each energy had the default, and the program's search for lower electronic states. In a magnetic slab that search keeps the order of the slab's moments.", "r²SCAN+rVV10": "Converged in the same way at its own lattice constant (+0.2%), with a cutoff of 450 eV. Its points began at PBEsol's, and it had no search of its own for other sites or paths.", "RPBE": "Converged in the same way at its own lattice constant (+1.6%), with a cutoff of 420 eV. Its points began at PBEsol's, and it had no search of its own for other sites or paths.", "search": "The learned potential PET-MAD-S v1.6.0, corrected to this case's 20 PBEsol points, proposed the structures. From 10 unlike places it found 1 site and traced 2 paths between sites, and 1 exchange with one surface atom, of which DFT followed the lowest if it came within about 0.6 eV of the hops. Every energy here is DFT's, but which sites a saddle joins, and the stability of each point in other directions, rest on that corrected potential. An exchange that DFT didn't follow can still end far below the adatom's lowest site.", "left_out": "The energies have no zero-point or thermal part, and no spin–orbit coupling. The cell is neutral, and the surface has no defects but those named."}, "known_errors": ["Against 87 measured barriers on flat faces, mostly of metals, r²SCAN+rVV10's median error is 26% (0.08 eV), more often too high than too low, which misses our mark of 20%. Between cases that share an adatom or a substrate and differ by over 0.1 eV, it has the right order in 169 of 186 pairs, with a mean error of 47% of the mean difference. The measurements have errors too, and those of different laboratories sometimes differ severalfold. On the 67 that all three have, the median errors are 25% in r²SCAN+rVV10, 26% in PBEsol and 19% in RPBE.", "Against 26 measured adsorption energies of metal atoms, nearly all on metals, r²SCAN+rVV10's median error is 26% (0.53 eV; always guessing the measured median gives 15%), and it binds too strongly in 21. That misses our mark of 10%.", "A harder search from other starts, begun on another potential, was made for 24 random cases of this sort. It changed none of 31 barriers by over 0.03 eV, and 2 more had a value in only one of the searches. Rearranged structures are only met by chance, and it met one over 0.1 eV below the usual search's lowest in 1 of those cases. In one its lowest site was 1.6 eV (20%) higher.", "In 15 random cases on flat metals, two more layers with a finer k-mesh and more vacuum changed barriers by a mean of 0.01 eV (2% of their mean size) and at most 0.03 eV, and adsorption energies by a mean of 0.04 eV (1% or less of their mean size) and at most 0.14 eV. In 1 case the larger cell gave no barrier. In one more the two cells' lowest sites were unlike structures, 2.8 eV apart.", "In 11 random cases on flat metals, a wider cell changed barriers by a mean of 0.01 eV (3% of their mean size) and at most 0.07 eV, and adsorption energies by a mean of 0.04 eV (1% of their mean size) and at most 0.11 eV. In one more the two cells' lowest sites were unlike structures, 1.1 eV apart."], "meanings": "An adsorption energy is from the clean slab and the free atom, and is negative where the atom binds. A barrier for hopping is the highest saddle on the lowest route that was found from the adatom's lowest site to a copy of it, less that site's energy. A structure counts as rearranged, and not as a site, if an atom of the slab has left its place, or if the adatom lies over 2 Å below where it would touch the slab from above (by covalent radii).", "doubts": ["Some of these results are doubtful; see the notes after them."], "energies_eV": {"barrier for hopping, in the easiest direction": {"PBEsol": 0.119, "r²SCAN+rVV10": 0.144, "RPBE": 0.119}, "barrier for hopping, in any other direction": {"PBEsol": 0.767, "r²SCAN+rVV10": 0.818, "RPBE": 0.687}, "adsorption energy": {"PBEsol": -2.875, "r²SCAN+rVV10": -3.003, "RPBE": -2.233}}, "agreement_between_methods": ["The barrier for hopping spans 0.025 eV among these 3 methods, or 20% of their mean size.", "The adsorption energy spans 0.770 eV among these 3 methods, or 28% of their mean size.", "They agree on the sign of each energy that more than one of them gives."], "rates_per_second": {"about": "At 25, 100, 250 and 400 °C, for crossing one copy of that saddle from the site that its barrier counts from, by transition-state theory with no tunnelling or recrossing. Every method takes PBEsol's prefactors, which treat the adatom alone, on a held slab, as a quantum harmonic oscillator. The prefactors haven't been checked against measurements, and an error of 0.1 eV in a barrier changes a rate 49-fold at 25 °C and 5.6-fold at 400 °C.", "hopping, in the easiest direction": {"prefactor": "4.6e12, 4.5e12, 4.5e12, 4.5e12 (from vibrations of 2.5, 5.1 and 8.0 THz at the site, and 2.7 and 8.6 THz across the saddle)", "note": "The barrier is under 3 kT from 250 °C in PBEsol and RPBE, and from 400 °C in r²SCAN+rVV10. The motion is then no longer by separate hops, and the rate is only a scale.", "PBEsol": "4.5e10, 1.1e11, 3.2e11, 5.8e11", "r²SCAN+rVV10": "1.7e10, 5.2e10, 1.9e11, 3.8e11", "RPBE": "4.5e10, 1.1e11, 3.2e11, 5.8e11", "fastest_over_slowest": "2.6, 2.2, 1.7, 1.5"}, "hopping, in any other direction": {"prefactor": "3.7e12, 3.6e12, 3.6e12, 3.6e12 (from vibrations of 2.5, 5.1 and 8.0 THz at the site, and 3.8 and 7.6 THz across the saddle)", "PBEsol": "4.0e-1, 1.6e2, 1.5e5, 6.5e6", "r²SCAN+rVV10": "5.5e-2, 3.3e1, 4.7e4, 2.7e6", "RPBE": "8.9e0, 1.9e3, 8.7e5, 2.6e7", "fastest_over_slowest": "1.6e2, 59, 18, 9.6"}}, "routes_in_PBEsol": {"barrier for hopping, in the easiest direction": "The route runs along the close-packed rows. On the corrected potential the route has 1 move, of 2.7 Å, and advances by (2.7, 0.0) Å.", "barrier for hopping, in any other direction": "The route runs across the close-packed rows. On the corrected potential the route has 1 move, of 4.2 Å, and advances by (0.0, -4.2) Å."}, "sites_and_saddles_in_PBEsol": {"lowest site": {"place": "a long bridge, in the trough", "nearest_neighbours_A": "1 Ru at 2.72, 3 Ru at 2.73", "height_over_the_clean_slab's_outermost_atom_A": 1.68, "most_displaced_atom_of_the_slab": "Ru, by 0.04 Å", "adatom's_Bader_charge_e": 1.24, "adatom's_Hirshfeld_moment_muB": 0.0, "change_in_the_work_function_eV": -0.66, "atoms_around_the_adatom_A": "Mg 0.00 0.00 0.00; Ru 0.00 2.15 -1.67; Ru 0.00 -2.16 -1.67; Ru -1.37 0.00 -2.36; Ru 1.37 0.00 -2.36; Ru -2.69 2.12 -1.67; Ru 2.69 2.12 -1.67; Ru -2.69 -2.12 -1.67; Ru 2.69 -2.12 -1.67"}, "saddle of the hop in the easiest direction": {"energy_over_the_lowest_site_eV": 0.119, "place": "a hollow of the trough", "nearest_neighbours_A": "1 Ru at 2.50", "height_over_the_clean_slab's_outermost_atom_A": 1.73, "most_displaced_atom_of_the_slab": "Ru, by 0.12 Å", "adatom's_Bader_charge_e": 1.2, "adatom's_Hirshfeld_moment_muB": 0.0, "change_in_the_work_function_eV": -0.63, "adatom's_rough_share_of_the_motion_along_the_path": 0.99, "atoms_around_the_adatom_A": "Mg 0.00 0.00 0.00; Ru -0.01 0.00 -2.50; Ru 1.31 2.12 -1.70; Ru 1.31 -2.13 -1.70; Ru -1.34 2.12 -1.70; Ru -1.34 -2.13 -1.70; Ru 2.67 0.00 -2.37; Ru -2.70 0.00 -2.37"}, "saddle of the hop in another direction": {"energy_over_the_lowest_site_eV": 0.767, "place": "a short bridge, on a row", "nearest_neighbours_A": "2 Ru at 2.61", "height_over_the_clean_slab's_outermost_atom_A": 2.21, "most_displaced_atom_of_the_slab": "Ru, by 0.03 Å", "adatom's_Bader_charge_e": 0.99, "adatom's_Hirshfeld_moment_muB": 0.0, "change_in_the_work_function_eV": -0.92, "adatom's_rough_share_of_the_motion_along_the_path": 0.98, "atoms_around_the_adatom_A": "Mg 0.00 0.00 0.00; Ru -1.38 0.00 -2.21; Ru 1.38 0.00 -2.21; Ru 0.00 -2.12 -2.86; Ru 0.00 2.12 -2.86; Ru 0.00 0.00 -4.43; Ru -2.69 -2.13 -2.86; Ru -2.69 2.13 -2.86; Ru 2.69 -2.13 -2.86; Ru 2.69 2.13 -2.86"}}, "clean_surface": {"work_function_eV": {"PBEsol": 4.86, "r²SCAN+rVV10": 4.87, "RPBE": 4.57}, "top_layer's_d_band_centre_from_the_Fermi_level_eV": {"PBEsol": {"Ru": -1.56}}, "largest_Hirshfeld_moment_of_an_atom_muB": {"PBEsol": 0.0, "r²SCAN+rVV10": 0.99, "RPBE": 0.15}}, "free_atom": {"moment_muB": {"PBEsol": 0.0, "r²SCAN+rVV10": 0.0, "RPBE": 0.0}}, "notes_on_the_results": {"doubts": ["For the lowest site, saddle of the hop in another direction and clean slab, the program warned in RPBE that it couldn't confirm the electronic state as the lowest.", "The clean slab is magnetic in r²SCAN+rVV10 (up to 0.99 μB on an atom) and RPBE (up to 0.15 μB on an atom), but not in PBEsol. That magnetism may be an error of the functional, which its values then carry."]}, "run_times": ["r²SCAN+rVV10 relaxation of a bulk metal in the DFT code (2 atoms): 12 s on 8 vCPUs (AMD EPYC).", "r²SCAN+rVV10 relaxation of a clean slab (64 atoms): 2,455 s on 16 vCPUs (AMD EPYC).", "PBEsol relaxation of a bulk metal in the DFT code (2 atoms): 8 s on 8 vCPUs (AMD EPYC).", "PBEsol relaxation of a clean slab, 2 runs (64 atoms): 76 to 280 s each on 16 vCPUs (AMD EPYC).", "search for sites and paths on the learned potential PET-MAD-S v1.6.0 (65 atoms): 422 s on 8 vCPUs (AMD EPYC).", "PBEsol single points that steer the search in the DFT code, 2 runs (65 atoms): 17 to 18 s each on one H100.", "search for sites and paths on the learned potential PET-MAD-S v1.6.0, corrected to the DFT points so far, 3 runs (65 atoms): 107 to 371 s each on 8 vCPUs (AMD EPYC, Intel Xeon).", "PBEsol points that settle a minimum, and its search for lower states, in the DFT code (65 atoms): 33 s on one H100.", "PBEsol points that settle a saddle, and its search for lower states, in the DFT code, 3 runs (65 atoms): 33 to 52 s each on one H100.", "PBEsol single point of a clean slab, with the search for lower states, in the DFT code (64 atoms): 304 s on 16 vCPUs (AMD EPYC).", "PBEsol states of a free atom in the DFT code (1 atoms): 6 s on 8 vCPUs (AMD EPYC).", "PBEsol single points for the adatom's vibrations in the DFT code, 3 runs (65 atoms): 18 to 28 s each on one H100.", "r²SCAN+rVV10 single point of a clean slab, with the search for lower states, in the DFT code (64 atoms): 448 s on 16 vCPUs (AMD EPYC).", "r²SCAN+rVV10 states of a free atom in the DFT code (1 atoms): 36 s on 8 vCPUs (AMD EPYC).", "r²SCAN+rVV10 points that settle a minimum, and its search for lower states, in the DFT code (65 atoms): 42 s on one H100.", "r²SCAN+rVV10 points that settle a saddle, and its search for lower states, in the DFT code, 2 runs (65 atoms): 45 to 77 s each on one H100.", "RPBE relaxation of a bulk metal in the DFT code (2 atoms): 8 s on 8 vCPUs (AMD EPYC).", "RPBE relaxation of a clean slab, 2 runs (64 atoms): 275 to 700 s each on 16 vCPUs (AMD EPYC).", "RPBE single point of a clean slab, with the search for lower states, in the DFT code (64 atoms): 971 s on 16 vCPUs (AMD EPYC).", "RPBE states of a free atom in the DFT code (1 atoms): 7 s on 8 vCPUs (AMD EPYC).", "RPBE points that settle a minimum, and its search for lower states, in the DFT code (65 atoms): 52 s on one H100.", "RPBE points that settle a saddle, and its search for lower states, in the DFT code, 2 runs (65 atoms): 57 to 60 s each on one H100."]}